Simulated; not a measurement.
{"formula": "WMoSe4", "space_group": "P-6m2", "property": "a calculation that gave no result", "of": {"calculation": "the study of a defect in DD-RSH-CAM", "settings": {"put": "Re", "on": "Mo"}}, "method": {"name": "the study of a defect in DD-RSH-CAM, for the crystal as relaxed in r²SCAN+rVV10", "program": "VASP 6.6.1"}, "caution": "The crystal's structure or ground state is in some doubt; see the notes after the results.", "structure": {"cell": {"a": 3.305, "c": 13.125}, "sites": [["W", "1a", 0, 0, 0], ["Mo", "1d", "1/3", "2/3", 0.5], ["Se", "2h", "1/3", "2/3", 0.1267], ["Se", "2i", "2/3", "1/3", 0.3737]], "relaxed_in": "r²SCAN+rVV10", "starting_structure": "a calculated one from the Open Quantum Materials Database"}, "ground_state": {"method": "r²SCAN+rVV10", "program": "our DFT code", "energy_above_hull_meV_per_atom": 3, "magnetic_order": "none"}, "notes_on_the_results": {"notes": ["Not enough of the hybrid's runs finished soundly to give an energy.", "The remaining notes are on the crystal's structure and ground state.", "The crystal's relaxation began in space group Amm2 with 6 atoms in the primitive cell, and ended within 0.03 Å of the higher symmetry of space group P-6m2.", "At its size, the gap in r²SCAN+rVV10 is typically 20 to 40% too narrow, by our tests, and can be under half the real one."]}, "run_times": {"this_calculation": ["Our DFT code, r²SCAN DFPT permittivity and Born charges with their ground state (6 atoms, 200 k-points, further k-points of its own for the field's response): 37 s on 16 vCPUs (AMD EPYC).", "Our DFT code, RPA@r²SCAN dielectric matrix at one q-point with its ground state (6 atoms, 9 k-points, 1,114 empty bands, 150 eV screening cutoff): 19 s on 16 vCPUs (AMD EPYC).", "Our DFT code, DD-RSH-CAM single point (6 atoms, 128 k-points): 29 s on 16 vCPUs (AMD EPYC).", "Our DFT code, DD-RSH-CAM's screened stand-in single point with band energies (6 atoms, 128 k-points, bands at 4 k-points): 73 s on 16 vCPUs (AMD EPYC).", "Our DFT code, r²SCAN single point, 2 runs (6 atoms): 6 s (96 k-points) and 13 s (363 k-points) on 4 vCPUs (AMD EPYC).", "Our DFT code, r²SCAN single point with band energies, 4 runs (6 atoms): from 12 s (96 k-points, bands at 131 k-points) to 16 s (96 k-points, bands at 56 k-points) on 4 vCPUs (AMD EPYC), summing to 55 s.", "Our DFT code, HSE06 single point with band energies (6 atoms, 128 k-points, bands at 4 k-points): 72 s on 16 vCPUs (AMD EPYC).", "Our DFT code, r²SCAN DFPT Γ-point phonons, permittivity and Born charges with their ground state (6 atoms, 200 k-points, further k-points of its own for the field's response): 44 s on 16 vCPUs (AMD EPYC).", "pydefect, finite-size charge corrections, 15 runs: 2 s each on 4 vCPUs (Intel Xeon), summing to 30 s."]}}